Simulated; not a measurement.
{"material": "amorphous SiO₂/largely crystalline HfO₂ with an oxide layer of 75% Na and 25% Mo", "family": "dipole layers between amorphous silica and largely crystalline hafnia", "design": {"dopant": "Na", "codopant": "Mo", "share": 25}, "added_cations_1e14_per_cm2": {"Mo": 1.81, "Na": 5.44}, "method": "Learned potentials made this structure. NEP89 quenched the two films, and PET-MAD relaxed them, and then, with every mass set to 25 u, melted the middle of the stack at 5000 K, held it at 3200 K for 4.5 ps, cooled it to 1400 K in 9 ps and then to 100 K, and relaxed it. r²SCAN at 500 eV (PAW, Γ point, dipole correction) then relaxed it for up to 12 steps, towards 0.12 eV/Å. Atoms tagged 0 stayed where the potentials put them, and those tagged 2 moved as one body. The undoped stacks' and crystalline oxides' values were calculated beforehand in the DFT code, with the same PAW files. A threshold shift is the vacuum step of a blank, which is the same stack with a layer of HfO₂, less this stack's.", "check_against_measurements": "This method missed its check: for six elements, differences between mean shifts were 0.32 V off, where 0.25 was allowed and predicting no change gives 0.44. That supports a large change's direction, and not its size. The other quantities are unchecked. No measured shift was compared for Mo. No measured shift was compared for Na.", "limits": "There is no silicon channel, gate metal or fixed charge, and the layer was put at the interface by hand. The potentials have no explicit long-range electrostatics. PET-MAD's energies favour large dipoles more than r²SCAN's do, so it probably exaggerates differences between layers. The slab's free faces can set its gap. The melt's height is fixed by an assumed volume for each oxide, which the added thickness mostly repeats.", "note": "This is one small glass. Its step scatters from glass to glass by 0.6 to 1.2 V, depending on the layer, so only the mean of many is a prediction. A state's shares are as the DFT code divides it among the atoms, and another division would give other shares.", "zero_of_the_shifts": "The blank only adds HfO₂ to HfO₂, which should shift nothing, yet its vacuum step lies 0.26 ± 0.05 V from that of the stack with no layer, for an unknown cause. So the zero of these shifts is unsure by about that much, and those from the blank were mostly more negative than the measured ones.", "threshold_shift_of_all_cells_V": {"mean": -1.388, "standard_error": 0.07, "cells": 127, "mean_from_the_stack_with_no_layer": -1.122}, "r2SCAN": {"vacuum_step_hafnia_less_silica_eV": 0.122, "slab_gap_eV": 3.436, "highest_filled_state_shares": {"O": 0.95, "Si": 0.0, "Hf": 0.05, "Mo": 0.0, "Na": 0.0}, "lowest_empty_state_shares": {"O": 0.39, "Si": 0.0, "Hf": 0.02, "Mo": 0.57, "Na": 0.03}, "threshold_shift_V": -1.799, "largest_force_left_eV_per_angstrom": 0.1, "dopants": {"Mo": {"effective_coordination_number": 3.97, "oxygen_bond_angstrom": 1.79, "share_of_its_oxygens_on_Si": 0.0, "share_of_its_oxygens_on_Hf": 0.5}, "Na": {"effective_coordination_number": 3.46, "oxygen_bond_angstrom": 2.332, "share_of_its_oxygens_on_Si": 0.19, "share_of_its_oxygens_on_Hf": 0.56}}, "Si_O_Si_bridges": 47, "oxygens_on_one_Si": 2, "O_O_bonds": 0}, "structure_from_the_learned_potentials": {"cell_angstrom": [10.5, 10.5, 29.0], "elements": "O O O O Si O O Si Si Si O O Si O O O O Si Si O O O O O Si Si O Si O O O O O Si Si Si O Si Si Si Si O O O O O O Si O O O O O O O O O O Si Si Si O O Si O O Si O O O Si O O O Hf O O Hf O O O Hf O O Hf O Hf Hf O O O O Hf Hf Hf O O O Hf Hf O O O O O O O Hf Hf Hf Hf O O Hf Hf O O O O Hf O O Hf Hf O Hf O Hf O O O Hf O O O O O O Hf O O O O O Mo Na O Mo O Na Na Na Na O Na O O O O O O", "tags": "01001011111001110110111010011010100000000111001001101010000100000110111021211212122221222112111221122222221111111222111112112112121212122222121111111111111111111", "positions_angstrom": [[6.782, 2.084, 7.553], [9.464, 8.41, 10.711], [2.41, 1.189, 8.35], [6.141, 0.869, 5.313], [1.191, 6.264, 12.161], [6.708, 7.78, 6.581], [5.328, 7.404, 12.332], [0.069, 2.086, 10.914], [10.206, 5.088, 9.824], [6.568, 8.405, 11.883], [1.595, 2.827, 14.687], [4.824, 8.987, 5.434], [7.979, 6.825, 7.0], [5.113, 2.12, 12.029], [4.563, 6.137, 10.063], [2.677, 3.106, 12.277], [10.348, 5.186, 8.235], [2.462, 0.41, 9.771], [8.452, 7.408, 9.918], [9.706, 1.882, 7.955], [1.428, 1.259, 10.664], [0.17, 7.387, 12.742], [8.814, 5.84, 10.266], [5.014, 4.557, 7.75], [5.258, 0.716, 11.182], [10.426, 5.354, 6.619], [1.465, 5.712, 6.168], [1.365, 3.355, 13.225], [2.089, 9.373, 9.417], [2.702, 5.34, 8.445], [10.319, 3.526, 10.228], [10.083, 3.88, 6.063], [0.122, 2.431, 12.523], [9.359, 0.531, 8.79], [7.016, 2.098, 5.94], [4.957, 0.007, 6.041], [5.346, 5.989, 5.491], [6.513, 0.741, 8.41], [1.21, 9.049, 8.073], [5.143, 7.518, 6.101], [9.977, 2.309, 6.409], [6.961, 7.861, 10.402], [9.971, 9.936, 13.041], [1.012, 4.944, 13.095], [9.336, 6.486, 6.124], [7.905, 10.429, 8.428], [3.811, 0.297, 10.632], [2.366, 6.455, 7.318], [0.948, 1.643, 6.074], [6.031, 9.966, 11.906], [6.146, 1.142, 9.907], [7.331, 5.355, 7.189], [0.874, 5.883, 10.619], [8.602, 1.874, 5.6], [4.054, 3.609, 10.065], [1.222, 7.476, 7.864], [6.362, 3.542, 5.54], [3.753, 7.246, 6.964], [2.174, 0.802, 6.754], [4.307, 6.311, 11.661], [5.979, 4.816, 6.47], [10.334, 9.829, 8.349], [5.356, 10.391, 7.639], [4.13, 4.898, 9.066], [1.809, 9.721, 6.726], [2.79, 6.699, 12.126], [4.14, 3.392, 11.689], [3.577, 0.885, 5.934], [9.414, 1.064, 10.353], [4.654, 4.829, 12.328], [9.563, 8.578, 12.364], [8.545, 7.534, 8.319], [7.593, 5.48, 21.86], [0.68, 4.359, 18.0], [2.341, 6.599, 22.157], [0.632, 6.843, 18.092], [7.666, 4.318, 17.873], [9.343, 1.348, 22.158], [9.306, 9.366, 19.881], [7.591, 8.006, 21.668], [7.557, 6.832, 17.98], [4.091, 4.016, 23.257], [4.083, 2.759, 21.674], [5.842, 7.972, 23.62], [2.341, 1.35, 22.158], [0.491, 9.641, 17.999], [5.843, 6.598, 22.152], [4.09, 9.265, 23.255], [2.344, 5.165, 23.687], [0.494, 1.64, 17.98], [5.896, 5.026, 16.217], [0.588, 8.006, 21.671], [7.577, 8.199, 19.505], [2.296, 0.273, 18.245], [4.058, 2.952, 19.532], [5.844, 5.164, 23.68], [0.589, 2.756, 21.676], [5.881, 9.382, 19.687], [5.873, 0.341, 18.237], [5.842, 1.348, 22.157], [9.342, 2.721, 23.628], [2.339, 7.972, 23.626], [5.841, 10.412, 23.683], [2.342, 10.414, 23.684], [4.091, 0.233, 21.865], [7.591, 2.756, 21.673], [5.822, 4.107, 19.662], [9.401, 5.564, 18.337], [7.583, 2.977, 19.51], [0.604, 2.96, 19.551], [4.125, 8.242, 19.508], [4.387, 8.255, 15.383], [2.502, 0.128, 16.152], [0.591, 9.261, 23.256], [7.592, 9.26, 23.254], [9.342, 10.411, 23.685], [3.905, 4.318, 17.945], [2.345, 6.864, 20.052], [5.848, 6.852, 19.969], [9.329, 0.294, 18.467], [9.319, 6.851, 19.974], [7.592, 0.231, 21.866], [2.326, 5.566, 18.506], [5.757, 5.536, 18.238], [9.341, 7.969, 23.623], [0.579, 8.25, 19.542], [9.295, 5.412, 16.24], [7.593, 4.014, 23.253], [5.838, 1.6, 19.96], [9.341, 5.163, 23.683], [4.066, 1.61, 18.032], [0.592, 4.013, 23.26], [2.35, 9.346, 19.709], [5.841, 2.724, 23.625], [4.051, 6.798, 18.082], [0.592, 0.23, 21.865], [0.594, 5.478, 21.867], [2.34, 2.723, 23.63], [9.344, 6.597, 22.154], [4.083, 8.008, 21.671], [9.35, 1.594, 20.036], [4.091, 5.482, 21.866], [7.469, 5.859, 14.359], [2.298, 1.58, 19.945], [7.685, 4.736, 15.662], [8.594, 1.213, 13.399], [2.328, 4.124, 19.922], [4.13, 9.967, 15.513], [7.71, 9.573, 17.869], [8.118, 8.012, 16.008], [1.415, 0.369, 13.949], [0.008, 3.2, 16.175], [3.499, 2.805, 16.078], [9.345, 4.096, 19.758], [5.186, 6.358, 14.521], [7.923, 8.295, 12.799], [3.888, 0.015, 13.89], [8.045, 3.159, 15.004], [7.642, 1.573, 18.063], [4.111, 9.601, 17.92], [5.634, 0.307, 16.105]]}, "structure_after_r2SCAN": {"cell_angstrom": [10.5, 10.5, 29.0], "elements": "O O O O Si O O Si Si Si O O Si O O O O Si Si O O O O O Si Si O Si O O O O O Si Si Si O Si Si Si Si O O O O O O Si O O O O O O O O O O Si Si Si O O Si O O Si O O O Si O O O Hf O O Hf O O O Hf O O Hf O Hf Hf O O O O Hf Hf Hf O O O Hf Hf O O O O O O O Hf Hf Hf Hf O O Hf Hf O O O O Hf O O Hf Hf O Hf O Hf O O O Hf O O O O O O Hf O O O O O Mo Na O Mo O Na Na Na Na O Na O O O O O O", "tags": "01001011111001110110111010011010100000000111001001101010000100000110111021211212122221222112111221122222221111111222111112112112121212122222121111111111111111111", "positions_angstrom": [[6.782, 2.084, 7.553], [9.47, 8.302, 10.7], [2.41, 1.189, 8.35], [6.141, 0.869, 5.313], [1.178, 6.161, 12.199], [6.708, 7.78, 6.581], [5.296, 7.388, 12.299], [0.044, 2.052, 10.909], [10.164, 5.03, 9.821], [6.545, 8.345, 11.866], [1.647, 2.57, 14.611], [4.824, 8.987, 5.434], [7.979, 6.825, 7.0], [5.084, 2.076, 12.024], [4.562, 6.12, 10.066], [2.651, 3.048, 12.2], [10.348, 5.186, 8.235], [2.459, 0.391, 9.764], [8.428, 7.346, 9.909], [9.706, 1.882, 7.955], [1.393, 1.205, 10.643], [0.124, 7.263, 12.766], [8.752, 5.766, 10.224], [5.014, 4.557, 7.75], [5.254, 0.682, 11.175], [10.426, 5.354, 6.619], [1.465, 5.712, 6.168], [1.377, 3.244, 13.217], [2.104, 9.356, 9.4], [2.702, 5.34, 8.445], [10.272, 3.461, 10.175], [10.083, 3.88, 6.063], [0.102, 2.402, 12.497], [9.359, 0.531, 8.79], [7.016, 2.098, 5.94], [4.957, 0.007, 6.041], [5.346, 5.989, 5.491], [6.513, 0.741, 8.41], [1.21, 9.049, 8.073], [5.143, 7.518, 6.101], [9.977, 2.309, 6.409], [6.946, 7.836, 10.373], [9.927, 9.85, 12.938], [1.066, 4.851, 13.16], [9.336, 6.486, 6.124], [7.905, 10.429, 8.428], [3.817, 0.273, 10.602], [2.366, 6.455, 7.318], [0.948, 1.643, 6.074], [6.07, 9.942, 11.886], [6.145, 1.132, 9.908], [7.331, 5.355, 7.189], [0.818, 5.778, 10.664], [8.602, 1.874, 5.6], [4.057, 3.58, 10.029], [1.222, 7.476, 7.864], [6.362, 3.542, 5.54], [3.753, 7.246, 6.964], [2.174, 0.802, 6.754], [4.28, 6.286, 11.669], [5.979, 4.816, 6.47], [10.334, 9.829, 8.349], [5.356, 10.391, 7.639], [4.13, 4.898, 9.066], [1.809, 9.721, 6.726], [2.75, 6.64, 12.08], [4.12, 3.354, 11.652], [3.577, 0.885, 5.934], [9.38, 1.032, 10.357], [4.613, 4.785, 12.307], [9.545, 8.452, 12.349], [8.545, 7.534, 8.319], [7.173, 4.373, 21.546], [0.271, 3.286, 17.736], [1.921, 5.492, 21.842], [0.213, 5.764, 17.792], [7.225, 3.251, 17.552], [8.923, 0.24, 21.844], [8.892, 8.278, 19.564], [7.171, 6.899, 21.354], [7.139, 5.747, 17.629], [3.671, 2.908, 22.942], [3.663, 1.652, 21.359], [5.421, 6.864, 23.305], [1.921, 0.243, 21.844], [0.089, 8.569, 17.689], [5.423, 5.49, 21.837], [3.67, 8.157, 22.94], [1.924, 4.058, 23.372], [0.069, 0.574, 17.665], [5.413, 3.876, 15.948], [0.168, 6.898, 21.356], [7.166, 7.099, 19.187], [1.873, -0.786, 17.935], [3.654, 1.857, 19.243], [5.424, 4.056, 23.366], [0.169, 1.649, 21.361], [5.452, 8.273, 19.359], [5.46, -0.753, 17.939], [5.422, 0.241, 21.842], [8.922, 1.613, 23.314], [1.919, 6.865, 23.312], [5.421, 9.305, 23.369], [1.922, 9.307, 23.37], [3.671, -0.874, 21.55], [7.171, 1.648, 21.358], [5.433, 3.006, 19.398], [9.002, 4.472, 18.036], [7.172, 1.877, 19.207], [0.187, 1.873, 19.249], [3.689, 7.163, 19.178], [3.672, 7.39, 14.881], [2.073, -0.744, 15.831], [0.171, 8.154, 22.941], [7.172, 8.153, 22.939], [8.922, 9.303, 23.37], [3.534, 3.265, 17.719], [1.94, 5.778, 19.731], [5.435, 5.754, 19.653], [8.916, -0.792, 18.156], [8.886, 5.761, 19.655], [7.172, -0.876, 21.552], [1.915, 4.476, 18.208], [5.343, 4.439, 17.994], [8.921, 6.862, 23.308], [0.165, 7.17, 19.229], [8.94, 4.213, 15.953], [7.173, 2.907, 22.939], [5.429, 0.496, 19.658], [8.921, 4.056, 23.368], [3.705, 0.562, 17.707], [0.172, 2.905, 22.945], [1.929, 8.266, 19.394], [5.42, 1.616, 23.31], [3.65, 5.74, 17.735], [0.172, -0.878, 21.551], [0.174, 4.371, 21.552], [1.92, 1.616, 23.316], [8.924, 5.49, 21.839], [3.663, 6.901, 21.356], [8.934, 0.499, 19.721], [3.671, 4.375, 21.551], [7.003, 5.237, 14.392], [1.892, 0.49, 19.618], [7.23, 3.821, 15.405], [8.246, 0.835, 12.987], [1.913, 3.034, 19.625], [3.678, 9.093, 15.188], [7.295, 8.488, 17.577], [7.543, 7.127, 15.694], [1.368, 0.133, 13.72], [-0.184, 2.218, 15.865], [3.646, 2.074, 15.795], [8.917, 3.003, 19.444], [4.647, 5.474, 14.619], [7.899, 8.168, 12.777], [3.584, -0.622, 13.638], [7.451, 2.401, 14.425], [7.221, 0.492, 17.748], [3.659, 8.546, 17.587], [5.287, -0.833, 15.819]]}, "run_times": ["melt and quench of 2 cells with the learned potential PET-MAD, 64 runs (161 atoms): 1,928 to 7,036 s each on 4 vCPUs (AMD EPYC, Intel Xeon).", "r²SCAN relaxation, 127 runs (161 atoms): 103 to 718 s each on 16 vCPUs (AMD EPYC, Intel Xeon).", "HSE06 single point, 4 runs (161 atoms): 745 to 790 s each on 16 vCPUs (AMD EPYC, Intel Xeon)."]}